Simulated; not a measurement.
{"step": "CoCp(CO)2* → CoCp(CO)* + CO*", "covered_by": "Co*, 32 in the cell, or 20.5 a nm²", "abbreviations": {"Cp": "cyclopentadienyl, C5H5"}, "face": "CoSi(100)", "about": "Part of a network of reactions for the thermal atomic layer deposition of CoSi on itself. The slab was cut from the crystal at rev-vdW-DF2's lattice (a = 4.419 Å), and is 7.5 Å thick, with its lowest 50% of atoms held and Co and Si outermost. In rev-vdW-DF2 it had the lowest surface energy, by only 1 to 3%, of 29 endings of 6 low-index faces that aren't polar, each in its smallest cell, at chemical potentials midway between those of the film's equilibria with its two neighbouring solids. In rev-vdW-DF2's tests of this slab with Cl, CO and an adatom, a finer k-mesh than the energies' moved an energy of adsorption by up to 0.008 eV (0.5%), a wider cell (where the site was the same) by 0.005 eV (0.3%), and more held layers by 0.01 eV (0.7%), where the percentages are of those energies' mean size. The clean slab has no moment in rev-vdW-DF2, but r²SCAN+rVV10 has a magnetic state that is 20 meV an atom lower, which isn't used.", "method": "Plane-wave PAW DFT in our DFT code. rev-vdW-DF2 made the structures and vibrations, from starts that learned potentials proposed, and r²SCAN+rVV10, optB88-vdW and RPBE are single points on those structures. optB88-vdW is close kin to rev-vdW-DF2, so their agreement shows little. RPBE has no dispersion, so it binds large fragments too weakly, to the slab and to each other. A star marks what is adsorbed. Energies are electronic, with no zero-point energy unless they say so. PET-MAD ran with D3 dispersion. The slab is Co64Si64, with its lowest 64 atoms held, in a cell of 1.56 nm² by 25 Å, with a dipole correction. Its k-mesh is 2×2 shifted for structures and 2×2 shifted for energies, which are extrapolated from a Gaussian smearing of 0.2 eV. Each energy had a search for lower electronic states. rev-vdW-DF2's also tested for a magnet, and the other methods have spin only where it found one. In a bond or a structure the slab's atoms are marked (s) and the layer's (l), and z is from the slab's highest atom under the layer alone. Atoms count as bonded within 1.22 times the sum of their covalent radii plus 0.1 Å, and hollows of different stacking aren't told apart. Wavenumbers are with the slab held still, so by the reduced mass the stretch of a bond to one of its atoms is too low, by up to about half where that atom is much the lighter. The layer is held still too, so the stretch of a heavy atom's bond to one of its light atoms can be several times too low. The layer serves as the surface. Its atoms stay near their places in the lowest arrangement found in which all touch the slab, and none of the slab's moves by over about 1.8 Å. Each energy is taken against that layer alone. Whatever the equation names is added to the whole layer. Whether such a layer would form, or last at a process's temperature, isn't tested here. Each reactant and product is at its lowest found, in a cell of its own with the whole layer.", "the_layer_alone_in_rev-vdW-DF2": {"copies_by_their_bonds": {"Co to 1 Co and 1 Si": 16, "Co to 2 Co and 3 Si": 8, "Co to 3 Co and 2 Si": 8}, "contacts_of_bonding_length_between_copies": {"Co–Co": 96}}, "search": "The learned potential PET-MAD began 18 scans and 40 guesses with the bonds half made, and refined the lowest. DFT tried 3 of its lowest paths, and a lower one may exist. Moves between sites are taken to be faster than the step.", "known_errors": ["Against 15 barriers of small molecules on Ru, Rh, Ir and NiAl, derived from measurements (three are those of functionals that match molecular beams, one of them RPBE), the mean absolute error was 0.41 eV (46% of the mean size) in rev-vdW-DF2, 0.50 (55%) in r²SCAN+rVV10, 0.35 (39%) in optB88-vdW and 0.16 (18%) in RPBE. On average rev-vdW-DF2 put the 7 from the gas 0.56 eV (77%) too low, the 5 splittings on the surface 0.29 eV (31%) too low and the 3 recombinations 0.28 eV (22%) too high. In rev-vdW-DF2, 29 differences between them of over 0.2 eV (0.87 on average) were 58% off, and 86% had the right sign. So rev-vdW-DF2 missed our pass mark (0.2 eV and 25%, with differences under 50% off and 85% right in sign). RPBE met it. Trends between faces are barely tested. No measured case had a halogen, a precursor or a large ligand, or was on Mo or a silicide.", "In all 26 whole reactions that were checked against tabulated enthalpies (of metal halides, carbonyls and RuO₄), all four methods put the way from the gaseous precursor to the film too far uphill, by a mean 1.6 to 1.9 eV a molecule (47% to 57% of the mean size). Their spread doesn't show this error, and how it's shared among the steps is unknown.", "That check is of clean faces. Among spectators only two values were checked, water's binding among O on Ru and CO's barrier to burning among O on Rh (with 0.44 of a layer, against the measured 0.5), and the mean absolute error was 0.18 eV (20% of the mean size) in rev-vdW-DF2, 0.33 (37%) in r²SCAN+rVV10, 0.18 (21%) in optB88-vdW and 0.27 (30%) in RPBE. These are too few for a pass.", "A lower arrangement may exist. A fragment that is no step's reactant has seldom had such a start.", "Of 161 random states and tops on covered faces, a search twice as long from another seed found one lower by over 0.1 eV for 29 (18%), by 1.12 eV at most, and only a higher one for 25. It found one for 1 of the 2 that had none.", "In 14 random cases with no spin in the narrower cells, VASP's r²SCAN+rVV10 gave the saddles' heights over their two ends within 0.008 eV of this program's on average (1.0% of their mean size), and 0.04 eV at worst."], "outcome": "In DFT a rough band between a minimum of the reactants and one of the products showed no saddle above both, so the top is the highest minimum on it.", "top_above_the_reactants_eV": {"covered": {"rev-vdW-DF2": 0.0, "r²SCAN+rVV10": -0.07, "optB88-vdW": 0.01, "RPBE": 0.06, "range": "0.13 eV, of values near zero (0.08 eV without RPBE)"}, "clean": {"rev-vdW-DF2": 0.24, "r²SCAN+rVV10": 0.32, "optB88-vdW": 0.36, "RPBE": 0.53}}, "top_above_the_free_molecule_eV": {"covered": {"rev-vdW-DF2": -3.32, "optB88-vdW": -3.08, "RPBE": -0.69, "signs": "agree"}, "clean": {"rev-vdW-DF2": -1.98, "r²SCAN+rVV10": -2.18, "optB88-vdW": -1.91, "RPBE": -0.26}}, "rise_of_the_top_from_the_clean_face_eV": {"rev-vdW-DF2": -1.34, "optB88-vdW": -1.17, "RPBE": -0.44, "range": "0.90 eV, 92% of their mean size (0.17 eV without RPBE)", "signs": "agree"}, "rates": {"about": "By transition-state theory, at kT/h over the highest in free energy of the top and the two sides, with no tunnelling, diffusion or count of equivalent paths. Where two fragments meet, a constant is per site, and is to be multiplied by both coverages. The adsorbate's atoms vibrate harmonically on a rigid slab, with imaginary modes and those under 50 cm⁻¹ raised to that, which understates the entropy of what is loosely bound. They leave out the layer's own vibrations and the entropy of its arrangements. The products apart have no energy here, so no rise to them is counted.", "°C": [200, 300, 400], "forward": {"rev-vdW-DF2_zero_point_change_to_the_top_eV": 0.0, "rev-vdW-DF2_prefactor_over_the_top_at_300_°C_per_s": "6.8e+12", "log10_rate_constant_per_s": {"rev-vdW-DF2": [12.7, 12.8, 12.8], "r²SCAN+rVV10": [13.0, 13.1, 13.1], "optB88-vdW": [12.6, 12.7, 12.8], "RPBE": [12.1, 12.3, 12.4], "range": [0.9, 0.8, 0.7], "range_without_RPBE": [0.4, 0.4, 0.3]}}, "from_the_gas": {"about": "Of an ideal gas that is trapped at every collision, and then either leaves or takes this step, on 15 sites a nm².", "collisions_per_site_and_s_at_10_Pa": [6000.0, 5500.0, 5000.0], "log10_chance_per_collision": {"rev-vdW-DF2": [0.0, 0.0, 0.0], "r²SCAN+rVV10": [0.0, 0.0, 0.0], "optB88-vdW": [0.0, 0.0, 0.0], "RPBE": [0.0, 0.0, -0.2], "range": [0.0, 0.0, 0.2], "range_without_RPBE": [0.0, 0.0, 0.0]}}}, "in_rev-vdW-DF2": {"apart": {"CoCp(CO)2*": "Co to 5 Co; C to 1 Co (×3); C to 2 Co (×2); C to 3 Co; O to 1 Co"}, "along_the_path": {"before": {"eV_against_the_top_on_the_structures_mesh": 0.0, "parting_Co1–C12_Å": 2.01, "bonded": "Co to 4 Co; C to 1 Co (×3); C to 2 Co; C to 3 Co (×2); O to 1 Co"}, "top": {"eV_against_the_top_on_the_structures_mesh": 0.0, "parting_Co1–C12_Å": 2.01, "bonded": "Co to 4 Co; C to 1 Co (×3); C to 2 Co; C to 3 Co (×2); O to 1 Co"}, "after": {"eV_against_the_top_on_the_structures_mesh": -0.18, "parting_Co1–C12_Å": 3.79, "bonded": "Co to 5 Co; C to 1 Co (×2); C to 2 Co; C to 3 Co (×3); O to 1 Co"}}, "at_the_top": {"bonds_to_the_slab_Å": {"Co1–Co(l)": [2.38, 2.39, 2.44, 2.44], "C2–Co(l)": [2.1], "C4–Co(l)": [2.13, 2.21], "C6–Co(l)": [2.13, 2.19, 2.27], "C8–Co(l)": [2.2], "C12–Co(l)": [1.81], "C14–Co(l)": [1.95, 1.95, 2.13], "O15–Co(l)": [2.0]}, "own_bonds_Å": {"C2–C4": 1.45, "C4–C6": 1.5, "Co1–C8": 2.1, "C6–C8": 1.5, "Co1–C10": 2.04, "C2–C10": 1.47, "C8–C10": 1.45, "Co1–C12": 2.01, "C12–O13": 1.18, "Co1–C14": 1.9, "C14–O15": 1.26}, "bader_charge_e": -1.35, "bader_charges_e": {"Co1": 0.42, "C2": -0.15, "C4": -0.19, "C6": -0.27, "C8": -0.2, "C10": -0.13, "C12": 0.73, "O13": -1.09, "C14": 0.32, "O15": -1.05}, "work_function_eV": {"the_layer_alone": 5.01, "with_it": 4.84}, "moment_of_the_cell_μB": {"the_layer_alone": 54.99, "with_it": 50.86}, "wavenumbers_cm-1": "51 108 120 142 152 163 169 178 195 244 269 278 321 331 369 374 389 411 417 537 554 705 727 748 785 811 856 880 914 945 961 1001 1037 1122 1208 1236 1289 1312 1383 1827 2682 3006 3045 3056 3072", "structure_Å": "Co1 0.00 0.00 3.33; C2 -1.19 2.74 4.14; H3 -0.86 3.61 4.71; C4 -2.53 2.65 3.58; H5 -3.29 3.39 3.86; C6 -2.93 1.20 3.55; H7 -3.96 1.01 3.97; C8 -1.83 0.45 4.24; H9 -2.08 -0.41 4.87; C10 -0.79 1.40 4.59; H11 -0.17 1.31 5.49; C12 1.85 0.47 3.96; O13 2.29 0.51 5.05; C14 0.33 -1.87 3.16; O15 0.95 -2.61 3.96; Co(l) 0.64 -1.20 1.36; Co(l) 1.98 0.62 2.15; Co(l) -0.36 1.09 1.17; Co(l) -2.14 -0.21 2.17; Co(l) -1.20 3.64 2.24; Co(l) -2.69 2.07 1.46; Co(l) -4.47 0.63 2.11; Co(l) -1.22 -2.43 2.10; Co(l) 1.25 -3.53 2.20"}}, "notes": ["CoCp(CO)2* is bound differently on the clean face (Co to 1 Co and 1 Si; C to 1 Co), so the two faces' values are of unlike states.", "The two faces' tops are bound in unlike ways, so their difference includes a change of path.", "Where a top lies below the reactants or the products, the barrier is only the rise to the higher of those."], "doubts": ["Some of these results are doubtful; see the notes after them."], "notes_on_the_results": {"doubts": ["CoCp(CO)2* has a moment, but r²SCAN+rVV10 would make the whole slab a magnet. So that method ran without spin, and its energy includes rev-vdW-DF2's change with spin, of -5.40 eV.", "CoCp(CO)2* has a moment in RPBE that differs from rev-vdW-DF2's by over 2 μB, so that energy may include the slab's own magnetism.", "CoCp(CO)2* has a pose 0.51 eV lower in rev-vdW-DF2 that counts as broken, though its Co–C distance is only 2.57 Å, so its energy depends on where a bond is taken to end.", "CoCp(CO)2* has a ring that lies on the surface, and holds its Co by only one carbon, so it's well on the way to splitting.", "In rev-vdW-DF2 3 of 4 starts of CoCp(CO)2* didn't stay as they were. The lowest of those became CoCp(CO)* + CO*, 0.51 eV below the given state, which may be short-lived.", "On PET-MAD 47 of 112 starts of CoCp(CO)2* broke up, so it may split as it lands. Its state is only the lowest that stayed whole.", "The top has a moment, but r²SCAN+rVV10 would make the whole slab a magnet. So that method ran without spin, and its energy includes rev-vdW-DF2's change with spin, of -5.31 eV.", "The top has a moment in RPBE that differs from rev-vdW-DF2's by over 2 μB, so that energy may include the slab's own magnetism.", "The layer alone has a moment, but r²SCAN+rVV10 would make the whole slab a magnet. So that method ran without spin, and its energy includes rev-vdW-DF2's change with spin, of -6.51 eV."]}, "run_times": ["a search for a fragment's layers with the learned potential PET-MAD (165 atoms): 9,446 s on 16 vCPUs (AMD EPYC).", "anneals by molecular dynamics, and relaxations with a learned potential, and not DFT (160 atoms): 124 s on one shared H100.", "relaxations with a learned potential, and not DFT (160 atoms): 2 s on one shared H100.", "rev-vdW-DF2 relaxation of a slab in our DFT code, 4 runs (160 atoms): 483 to 549 s each on 16 vCPUs (AMD EPYC).", "rev-vdW-DF2 single point on a slab in our DFT code, with a search for lower electronic states, 6 runs (160 to 175 atoms): 61 to 631 s each on 16 vCPUs (AMD EPYC, Intel Xeon).", "a search for a fragment's poses with the learned potential PET-MAD (175 atoms): 3,687 s on 16 vCPUs (AMD EPYC).", "a search for a step's saddles with the learned potential PET-MAD (175 atoms): 2,186 s on 16 vCPUs (Intel Xeon).", "rev-vdW-DF2 search for a saddle and its ends in our DFT code, with the learned potential PET-MAD choosing the steps (175 atoms): 13,652 s on 16 vCPUs (AMD EPYC).", "r²SCAN+rVV10 single point on a slab in our DFT code, with a search for lower electronic states, 2 runs (160 to 175 atoms): 341 to 486 s each on 16 vCPUs (AMD EPYC, Intel Xeon).", "optB88-vdW single point on a slab in our DFT code, with a search for lower electronic states, 2 runs (160 to 175 atoms): 1,031 to 3,020 s each on 16 vCPUs (AMD EPYC, Intel Xeon).", "RPBE single point on a slab in our DFT code, with a search for lower electronic states, 2 runs (160 to 175 atoms): 1,693 to 1,962 s each on 16 vCPUs (Intel Xeon).", "rev-vdW-DF2 force constants of an adsorbate by finite differences in our DFT code, 3 runs (175 atoms): 2,366 to 5,011 s each on 16 vCPUs (Intel Xeon)."]}